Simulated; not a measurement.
{"formula": "CdZn4Se4S", "space_group": "Imm2", "property": "surface energy and band edges", "of": {"face": "(1 5 2)", "terminations": ["CdZn4Se4S, with CdZn4Se4S at 2.02 Å beneath it as cut", "CdZn4Se4S, with CdZn4Se4S at 2.02 Å beneath it as cut"]}, "method": {"name": "r²SCAN on a slab, with HSE06 for the band edges that are marked so", "program": "dft", "known_error": "In our tests on ten faces, ionisation energies were on average 0.4 eV off in HSE06 and 0.8 in r²SCAN, and up to 1.1 and 1.7 too low (MgO), and seven faces' affinities 0.3 and 0.4 eV off on average, and up to 0.9 and 1.2; the surface energy is untested."}, "notes": ["The cut breaks 6.1 Zn–Se (2.45 to 2.47 Å), 0.9 Cd–S (2.54 Å), 0.9 Cd–Se (2.64 Å) and 0.9 Zn–S (2.33 Å) bonds per nm², for the two new faces together.", "The slab's two sides end in the same planes, but their atoms may lie differently, so its energy and stress are their means, and any pair of numbers has one for each.", "The slab is bare and stoichiometric. A learned potential (PET-OMat) chose its cut and starting positions, from which r²SCAN relaxed it, with its middle held. A reconstruction may have been missed.", "The remaining notes are on the crystal's structure and ground state.", "The gap in r²SCAN is typically 20 to 30% too narrow, by our tests."], "structure": {"cell": {"a": 4.03, "b": 20.11, "c": 5.722}, "sites": [["Cd", "2a", 0, 0, 0], ["Zn", "4d", 0, 0.203, 0.0213], ["Zn", "4d", 0, 0.4007, 0.0198], ["Se", "4d", 0, 0.105, 0.2758], ["Se", "4d", 0, 0.3016, 0.2743], ["S", "2b", 0, 0.5, 0.2309]], "relaxed_in": "r²SCAN", "starting_structure": "a calculated one from the Materials Project", "slab": {"atoms": 90, "thickness_A": 18.2, "surface_cell": {"a": 9.88, "b": 12.08, "gamma": 74.3}}}, "values": {"mean_surface_energy_J_per_m2": 0.43, "ionisation_energy_eV": [6.02, 5.96], "electron_affinity_eV": [4.27, 4.21], "ionisation_energy_hse06_eV": [6.38, 6.31], "electron_affinity_hse06_eV": [4.07, 4.01], "mean_tensile_surface_stress_averaged_over_directions_N_per_m": 0.3, "outer_atoms_move_out_from_slab_middle_A": [{"S": 0.14, "Cd": -0.4, "Se": 0.16, "Zn": -0.49}, {"S": 0.17, "Cd": -0.41, "Se": 0.16, "Zn": -0.49}]}, "ground_state": {"method": "r²SCAN", "program": "dft", "energy_above_hull_meV_per_atom": 13, "magnetic_order": "none"}, "run_times": {"this_property": ["The learned potential PET-OMat, first guess at the structure, which DFT may not use (10 atoms): 9 s on 4 vCPUs (AMD EPYC).", "The learned potential PET-OMat, screening and relaxations of candidate slabs, 3 runs (at most 128 atoms): from 34 s (1 face) to 2.8 min (14 faces) on 16 vCPUs, summing to 4.0 min.", "r²SCAN single point, 8 runs (cell with vacuum): from 24 s (30 atoms, 20 k-points) to 1.9 min (90 atoms, 6 k-points) on 16 vCPUs (AMD EPYC), summing to 7.8 min.", "r²SCAN single point, 9 runs: from 11 s (10 atoms, 48 k-points) to 1.9 min (60 atoms, 3 k-points, cell with vacuum) on 4 vCPUs, summing to 7.1 min.", "r²SCAN relaxation in a fixed cell, 2 runs (20 atoms, 12 k-points, cell with vacuum, 4 steps): 34 to 37 s each on 4 vCPUs.", "r²SCAN relaxation in a fixed cell, 6 runs (cell with vacuum): from 28 s (30 atoms, 12 k-points, 5 steps) to 1.8 min (90 atoms, 4 k-points, 4 steps) on 16 vCPUs (AMD EPYC), summing to 6.2 min.", "r²SCAN single point with band energies, 4 runs (cell with vacuum): from 65 s (30 atoms, 20 k-points, bands at 33 k-points) to 5.4 min (90 atoms, 6 k-points, bands at 14 k-points) on 16 vCPUs (AMD EPYC), summing to 12 min.", "r²SCAN single point with band energies, 2 runs (10 atoms, bands at 1 k-point): 9 s (48 k-points) and 10 s (25 k-points) on 4 vCPUs (AMD EPYC).", "HSE06 single point (10 atoms, 48 k-points): 15 s on 16 vCPUs (AMD EPYC).", "HSE06 single point, 4 runs (cell with vacuum): from 2.2 min (20 atoms, 9 k-points) to 63 min (60 atoms, 3 k-points) on 16 vCPUs (AMD EPYC), summing to 1.7 h.", "Together these used 36 vCPU-hours.", "These runs were for 4 cuts of its faces together."]}}